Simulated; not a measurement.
{"formula": "MgNb2Ru3", "space_group": "P4/mmm", "property": "Mössbauer parameters", "of": {"nucleus": "99Ru"}, "method": {"name": "r²SCAN", "program": "dft", "known_error": "In our tests its isomer shifts missed 11 measured ones by 0.06 mm/s on average, of a range of 1.9."}, "notes": ["The parameters are for atoms at rest. Velocities are for the γ ray of 89.4 keV. The coupling is eQVzz, for the excited level's tabulated quadrupole moment Q of +231 mb (Stone, IAEA, INDC(NDS)-0833, 2021). A site's number counts its element's sites in the structure's order.", "The isomer shift is against Ru metal, from the density at the nucleus by a straight line that is fitted to the measured shifts of 11 sites. Four of those are complex ions, which we calculated in salts of our own choice. We haven't compared this nucleus's calculated couplings with measured ones."], "values": {"sites": {"Ru1": {"isomer_shift_mm_per_s": -0.01, "quadrupole_coupling_mm_per_s": -0.26, "Vzz_1e21_V_per_m2": -3.33, "asymmetry": 0, "Vzz_axis": "along c (towards a neighbouring Ru)"}, "Ru2": {"isomer_shift_mm_per_s": -0.13, "quadrupole_coupling_mm_per_s": -0.18, "Vzz_1e21_V_per_m2": -2.34, "asymmetry": 0, "Vzz_axis": "along c"}}, "mean_isomer_shift_mm_per_s": -0.09}, "structure": {"cell": {"a": 3.153, "c": 9.445}, "sites": [["Mg", "1a", 0, 0, 0], ["Nb", "2g", 0, 0, 0.3259], ["Ru", "1d", 0.5, 0.5, 0.5], ["Ru", "2h", 0.5, 0.5, 0.1794]], "relaxed_in": "r²SCAN", "starting_structure": "a calculated one from the Open Quantum Materials Database"}, "ground_state": {"method": "r²SCAN", "program": "dft", "energy_above_hull_meV_per_atom": 0, "magnetic_order": "none"}, "notes_on_the_results": {"notes": ["By Löwdin's projections, Ru1's d orbitals hold 7.31 electrons, and dxy + dx²−y² − (dxz + dyz)/2 − dz² is +0.03, with z along the axis of Vzz; Ru2's d orbitals hold 7.54 electrons, and dxy + dx²−y² − (dxz + dyz)/2 − dz² is −0.08, with z along the axis of Vzz. These counts move charge from anions to cations, so they compare only between sites with like neighbours, and to about 0.03 electron. A positive imbalance makes Vzz more positive, but uneven p orbitals, which aren't counted, often outweigh it."]}, "run_times": {"this_property": ["r²SCAN single point with electric field gradients (6 atoms, 3,888 k-points): 11 s on 16 vCPUs (AMD EPYC).", "r²SCAN single point with electric field gradients (6 atoms, 1,960 k-points): 21 s on 4 vCPUs (AMD EPYC).", "r²SCAN single point (6 atoms, 968 k-points): 15 s on 4 vCPUs (AMD EPYC).", "Together these used 5.3 vCPU-minutes."]}}